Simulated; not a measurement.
{"formula": "ZnMnSi4O10", "space_group": "P4/ncc", "property": "band gap", "method": {"name": "HSE06, without phonons or spin–orbit coupling", "program": "dft"}, "notes": ["Excitations within a partly filled d shell can absorb light far below this gap.", "The remaining notes are on the crystal's structure and ground state.", "r²SCAN+U can choose the wrong magnetic order, or give one to a crystal that really has none."], "caution": "The crystal's structure or ground state is in some doubt; see the notes after the results.", "structure": {"origin_choice": 2, "cell": {"a": 7.29, "c": 14.748}, "sites": [["Zn", "4b", 0.75, 0.25, 0], ["Mn", "4c", 0.25, 0.25, 0.056], ["Si", "16g", 0.0143, 0.5978, 0.1451], ["O", "8f", 0.5673, 0.4327, 0.25], ["O", "16g", 0.007, 0.1843, 0.8734], ["O", "16g", 0.0273, 0.6659, 0.4256]], "relaxed_in": "r²SCAN+U (U = 1.7 eV on Mn)", "starting_structure": "a calculated one from the Materials Project"}, "values": {"band_gap_eV": 4.26, "gap_type": "indirect", "valence_top_at": "M", "conduction_bottom_at": "Γ", "least_direct_gap_eV": 4.35, "least_direct_gap_at": "Γ", "sizes_of_the_largest_moments_within_atomic_spheres_μB": {"Mn": 4.23}}, "ground_state": {"method": "r²SCAN+U", "program": "dft", "energy_above_hull_meV_per_atom": 67, "band_gap_eV": 3.16, "magnetic_order": "antiferromagnetic", "kind_of_order_is_decided_in_this_method": false}, "notes_on_the_results": {"notes": ["The remaining notes are on the crystal's structure and ground state.", "The magnetic order is undecided, since the lowest states are too close to rank with confidence."], "on_the_method": {"known_error": "We have no test on such salts of divalent manganese, and in our tests on ten ionic halides without moments, to which it gave 4 to 6 eV, HSE06 was 1.1 to 2.6 eV narrower than the measured band gap."}}, "run_times": {"this_property": ["HSE06 single point with band energies (64 atoms, 8 k-points, bands at 3 k-points, spin-polarised): 1.7 min on 32 vCPUs (Intel Xeon)."]}}